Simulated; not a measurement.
{"formula": "Zn2TaN3", "space_group": "Cmc2_1", "property": "elastic stiffness", "method": {"name": "r²SCAN, from the stresses under strains of about 1% with the atoms relaxed, at 0 K", "program": "dft", "known_error": "In our tests of r²SCAN on semiconductors and insulators without moments, the bulk modulus was typically 6% from the measured one (167 crystals), and the shear modulus 4%, mostly too high (57)."}, "notes": ["The constants are the independent ones, in Voigt's notation, with x along a and y in the plane of a and b.", "The first three moduli are a polycrystal's, as Hill's means of Reuss's and Voigt's bounds, and they give the sound speeds and the Debye temperature. The hydrostatic bulk modulus is a single crystal's, in the limit of zero pressure. The minimum conductivity is Cahill's estimate of what vibrations alone would carry in the same solid fully disordered, at high temperature, and isn't the crystal's.", "An elastically stable crystal can still have unstable vibrations.", "The values leave out spin–orbit coupling.", "The remaining notes are on the crystal's structure and ground state.", "The gap in r²SCAN is typically 20 to 30% too narrow, by our tests."], "structure": {"cell": {"a": 9.797, "b": 5.733, "c": 5.377}, "sites": [["Zn", "8b", 0.172, 0.1617, 0], ["Ta", "4a", 0, 0.3299, 0.4903], ["N", "4a", 0, 0.3462, 0.8588], ["N", "8b", 0.1596, 0.1699, 0.3776]], "relaxed_in": "r²SCAN", "starting_structure": "a calculated one from the Materials Project"}, "values": {"bulk_modulus_GPa": 157, "shear_modulus_GPa": 60.4, "young_modulus_GPa": 161, "poisson_ratio": 0.33, "elastically_stable": true, "elastic_constants_GPa": {"C11": 234, "C12": 108, "C13": 107, "C22": 244, "C23": 126, "C33": 253, "C44": 58.3, "C55": 55.9, "C66": 58.9}, "density_g_per_cm3": 7.78, "hydrostatic_bulk_modulus_GPa": 156, "bulk_modulus_bounds_GPa": [156, 157], "shear_modulus_bounds_GPa": [60.3, 60.6], "universal_anisotropy_index": 0.03, "bulk_over_shear_modulus": 2.59, "young_moduli_along_x_y_z_GPa": [172, 165, 174], "linear_compressibilities_along_x_y_z_per_TPa": [2.46, 2.03, 1.9], "longitudinal_sound_speed_km_per_s": 5.52, "transverse_sound_speed_km_per_s": 2.79, "mean_sound_speed_km_per_s": 3.12, "debye_temperature_K": 400, "minimum_lattice_thermal_conductivity_W_per_m_K": 1.1}, "ground_state": {"method": "r²SCAN", "program": "dft", "energy_above_hull_meV_per_atom": 0, "magnetic_order": "none"}, "run_times": {"this_property": ["r²SCAN relaxation in a fixed cell for the elastic constants, 6 runs (12 atoms, 120 k-points): from 20 s to 34 s (both of those: 6 steps) on 16 vCPUs, summing to 2.9 min."]}}